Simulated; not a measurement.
{"formula": "Ca4RhO6", "space_group": "R-3c", "property": "lattice thermal conductivity", "of": {"temperature_K": 300}, "method": {"name": "the phonons' Boltzmann equation with three-phonon, four-phonon and isotope scattering but none by electrons or spins, and wave-like tunnelling between branches, on forces from r²SCAN", "program": "The DFT code, phono3py 4.13 and FourPhonon 1.3, with our own scripts for the force constants", "known_error": "In our test on six metals, against the lattice's part in published calculations that have the electrons' scattering, three came within 15% and three were about 2 to 4 times too high, and four carbides and nitrides that we checked for their high values were 4 to 9 times too high."}, "notes": ["The crystal is taken as perfectly ordered, and any mixing of its elements on one kind of site, as in a solid solution, would usually lower the conductivity, and greatly if their masses differ widely.", "The conductivity is a mean over directions, for the perfect lattice as it is at 0 K, whether or not that survives to this temperature.", "The force constants were fitted to the forces in 32 randomly displaced supercells, without the long-range forces of Born charges, which need a gap.", "In r²SCAN the crystal has no gap, or one of under 0.1 eV. Heat that electrons carry, which is most of a good metal's, is left out, and so is their scattering of phonons. In our test, InAs, InSb and black phosphorus, whose calculated gaps are under 0.1 eV, came within 13% of their measured conductivities. Cu, TiC and θ-TaN came within 15% of the lattice's part in published calculations that have that scattering, but W was 4 times as high. Al was about 2 to 3.5 times as high as published even without it. TiN, HfN, TaC and NbC, which were checked for their high values, were 4 to 9 times as high as published lattice parts.", "The strongest bonds set the cubic forces' share, which says little of a loosely held atom.", "The carriers' medians are weighted by the heat that each mode carries, and that of the free path needn't be the product of the other two. These medians follow whichever modes still carry the heat, so more scattering can raise them.", "Branches are counted from the lowest at each wavevector.", "The phonons' mesh has 375 wavevectors, and a listed mode's share of the heat is that of all its equivalent wavevectors together. The modes nearest Γ also stand for the longer waves that the mesh misses, so their shares, and those of the lowest frequencies, depend on the mesh.", "Tunnelling between branches is in the conductivity, and is left out of the shares of the heat and of the medians.", "An element's sites are numbered in the order in which the structure lists them.", "The heat capacity and the diffusivity too are the vibrations' alone.", "The supercells' electrons are smeared by 0.2 eV, which weakens any anomaly that comes from the Fermi surface.", "Wavevectors q are in the reciprocal axes of the conventional cell.", "The remaining notes are on the crystal's structure and ground state.", "Without a U, r²SCAN can turn an insulating oxide or halide with moments into a metal.", "r²SCAN can give a metal moments that are too large, or that the real one lacks, and can choose the wrong order."], "caution": "The crystal's structure or ground state is in some doubt; see the notes after the results.", "structure": {"cell": {"a": 9.282, "c": 11.134}, "sites": [["Ca", "6a", 0, 0, 0.25], ["Ca", "18e", 0.364, 0, 0.25], ["Rh", "6b", 0, 0, 0], ["O", "36f", 0.0315, 0.1911, 0.3961]], "relaxed_in": "r²SCAN", "starting_structure": "a calculated one from the Alexandria database"}, "values": {"conductivity_W_per_m_K": 4.5, "conductivity_by_axis_W_per_m_K": {"a": 3.7, "b": 3.7, "c": 6.1}, "isotopically_pure_conductivity_W_per_m_K": 4.5, "conductivity_in_100_nm_grains_W_per_m_K": 3.6, "conductivity_by_axis_within_one_100_nm_grain_W_per_m_K": {"a": 3.0, "b": 3.0, "c": 4.9}, "frequency_below_which_heat_is_carried_in_100_nm_grains_cm-1": {"50%": 97, "90%": 278}, "percent_of_heat_by_the_lowest_three_branches_in_100_nm_grains": 60, "lattice_thermal_diffusivity_mm2_per_s": 1.7, "isochoric_heat_capacity_MJ_per_m3_K": 2.7, "heat_carriers": {"median_free_path_nm": 17, "median_speed_km_per_s": 3.5, "median_lifetime_ps": 4.1, "percent_of_heat_capacity_that_carries_half_the_heat": 1.1}, "frequency_below_which_heat_is_carried_cm-1": {"50%": 87, "90%": 234}, "percent_of_heat_by_frequency_cm-1": {"0 to 50": 22, "50 to 100": 39, "100 to 150": 19, "150 to 200": 7, "200 to 250": 3, "250 to 300": 3, "300 to 350": 2, "over 350": 4}, "percent_of_heat_by_branch": {"1": 19, "2": 22, "3": 26, "4": 6, "5": 3, "6": 2, "7 to 66": 21}, "modes_that_carry_the_most_heat": [{"branch": 3, "at": "q = (1/5, 0, 0)", "equivalent_wavevectors": 6, "frequency_cm-1": 52, "speed_km_per_s": 6.1, "lifetime_ps": 12, "percent_of_heat": 5.2}, {"branch": 3, "at": "q = (0, 0, 1/5)", "equivalent_wavevectors": 2, "frequency_cm-1": 46, "speed_km_per_s": 7.6, "lifetime_ps": 25, "percent_of_heat": 4.0}, {"branch": 3, "at": "q = (0, 1/5, 1/5)", "equivalent_wavevectors": 6, "frequency_cm-1": 68, "speed_km_per_s": 6.6, "lifetime_ps": 7.4, "percent_of_heat": 3.0}, {"branch": 3, "at": "q = (1/5, 0, 1/5)", "equivalent_wavevectors": 6, "frequency_cm-1": 70, "speed_km_per_s": 6.7, "lifetime_ps": 7.0, "percent_of_heat": 2.9}, {"branch": 2, "at": "q = (1/5, 0, 0)", "equivalent_wavevectors": 6, "frequency_cm-1": 33, "speed_km_per_s": 4.0, "lifetime_ps": 15, "percent_of_heat": 2.8}, {"branch": 1, "at": "q = (1/5, 0, 0)", "equivalent_wavevectors": 6, "frequency_cm-1": 25, "speed_km_per_s": 3.0, "lifetime_ps": 24, "percent_of_heat": 2.7}, {"branch": 2, "at": "q = (0, 1/5, 1/5)", "equivalent_wavevectors": 6, "frequency_cm-1": 40, "speed_km_per_s": 3.9, "lifetime_ps": 15, "percent_of_heat": 2.2}, {"branch": 2, "at": "q = (1/5, 0, 1/5)", "equivalent_wavevectors": 6, "frequency_cm-1": 40, "speed_km_per_s": 3.9, "lifetime_ps": 15, "percent_of_heat": 2.2}], "heat_capacity_weighted_anharmonic_linewidth_percent_of_frequency": 2.1, "cubic_forces_at_classical_thermal_displacements_percent_of_harmonic": 14, "four_phonon_percent_of_heat_carrying_phonons_scattering": 9, "tunnelling_percent_of_conductivity": 12}, "ground_state": {"method": "r²SCAN", "program": "dft", "energy_above_hull_meV_per_atom": 15, "magnetic_order": "ferromagnetic", "kind_of_order_is_decided_in_this_method": false}, "notes_on_the_results": {"notes": ["The forces are those of the ferromagnetic state that was calculated, at 0 K. Its spins then have less symmetry than the crystal, so the fit averages the force constants over their domains, and misses the harmonic forces by 2.7%. Heat that the spins carry is left out, and so is their scattering of phonons. That scattering would lower the lattice's part, above all where the spins are disordered.", "The conductivity would be 9% higher without four-phonon scattering, and unchanged in the relaxation-time approximation.", "Our own correction for the longest sound waves, which phono3py's mesh samples poorly, gives 11% of the conductivity.", "The grains' walls are taken to scatter every phonon. The conductivity in grains includes 0.54 W/(m K) of tunnelling, which was calculated again with the walls' scattering added to the modes' widths. The values by axis within one grain include tunnelling.", "Tunnelling isn't calculated again for the mean values without four-phonon scattering and with one isotope of each element, but is held at 0.53 W/(m K).", "By the fitted force constants, the lowest optical mode at Γ is 117 cm⁻¹, moving the atoms mostly perpendicular to c, with 71% of its kinetic energy on Ca (46% on Ca1 and 25% on Ca2) and 29% on O; and the lowest mode of the waves that double the cell, at q = (1/2, 0, 1/2), is 76 cm⁻¹, moving the atoms mostly perpendicular to c, with 47% of its kinetic energy on Ca (30% on Ca2 and 17% on Ca1), 29% on O and 24% on Rh. A mode can be low because its atoms are heavy, so these shares needn't show which atom is held most loosely.", "A separate calculation of its harmonic spectrum, by frozen waves, found no imaginary mode at its own wavevectors.", "The remaining notes are on the crystal's structure and ground state.", "The magnetic order is undecided, since the lowest states are too close to rank with confidence.", "A distortion to a lower symmetry strains the crystal by up to 0.9% and shifts atoms by up to 0.03 Å, which is averaged out in the structure that is given.", "The ground state leaves out spin–orbit coupling, which is strong on Rh, and can change or remove the moments, and with them the order and any gap."]}, "run_times": {"this_property": ["Drawing of randomly displaced supercells: 3 s on 4 vCPUs (AMD EPYC).", "r²SCAN single point, 34 runs (spin-polarised): from 3.1 min (132 atoms, 16 k-points) to 11 min (220 atoms, 12 k-points) on 16 vCPUs (AMD EPYC), summing to 4.2 h.", "r²SCAN single point, 2 runs (220 atoms, 32 k-points, spin-polarised): 12 to 21 min each on 32 vCPUs (Intel Xeon).", "phono3py and FourPhonon, phonon Boltzmann transport with three-phonon scattering and randomly sampled four-phonon processes, after a fit of force constants to given forces (22 atoms, 375 three-phonon q-points): 4.0 min on 16 vCPUs (AMD EPYC).", "Together these used 87 vCPU-hours."]}}